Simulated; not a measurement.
{"formula": "Cr2B3", "space_group": "Cmcm", "property": "phonon-limited electrical resistivity", "method": {"name": "An attempt at harmonic phonons and their coupling to the electrons by linear response in r²SCAN, without spin–orbit coupling, and then at the Boltzmann equation, whose result our own script scales to the converged plasma energy", "program": "dft", "known_error": "In our tests it gave 0.35 to 1.6 times the measured resistivities of 37 compounds, and typically 0.85 times."}, "notes": ["Spin fluctuations are left out, and if they are strong here they would add to the resistivity.", "The remaining notes are on the crystal's structure and ground state.", "r²SCAN puts the magnetic metals Cr, Fe and Co too low in energy beside many of their compounds, so one that has been made can seem unstable, most of all where that element is among its competing phases.", "r²SCAN can give a metal moments that are too large, or that the real one lacks, and can choose the wrong order."], "caution": "Some of these results are doubtful; see the notes after them.", "structure": {"cell": {"a": 3.012, "b": 18.014, "c": 2.935}, "sites": [["Cr", "4c", 0, 0.0731, 0.25], ["Cr", "4c", 0, 0.7964, 0.25], ["B", "4c", 0, 0.3813, 0.25], ["B", "4c", 0, 0.4762, 0.25], ["B", "4c", 0, 0.6722, 0.25]], "relaxed_in": "r²SCAN", "starting_structure": "a measured one from the Crystallography Open Database"}, "values": {"resistivity_300K_microohm_cm": null}, "ground_state": {"method": "r²SCAN", "program": "dft", "energy_above_hull_meV_per_atom": 12, "magnetic_order": "antiferromagnetic"}, "notes_on_the_results": {"notes": ["No value is given. The ground state has moments, which a run in PBEsol didn't keep, and this calculation is of the crystal without them.", "The run's numbers follow all the same. They may be far off.", "The DFT code relaxed the crystal again in r²SCAN, where its volume is 3.1% smaller and its cell's proportions change by 4%. Linear response gave its harmonic phonons and their coupling to the electrons, on a mesh that stands for a supercell 12 Å wide. The electrons' smearing of 0.4 eV, with which the phonons were calculated, can hide a weak charge-density wave. For the sums over the Fermi surface, the phonons and their coupling were interpolated onto a much denser mesh.", "By the Boltzmann equation, phonons give a perfect crystal 30.8 μΩ cm at 300 K, as the inverse of its mean conductivity. It is 26.5 along a, 63.6 along b and 22.8 along c.", "Carriers, in r²SCAN: a plasma energy of 4.28 eV, 0.59 states per eV per atom at the Fermi level, and a root mean square speed of 0.30 × 10⁶ m/s. The plasma energy is a root mean square over directions. It is 4.66 along a, 2.83 along b and 5.02 along c.", "Scattering: λ = 0.53, and λ_tr = 0.58 with each collision counted by how much it turns the current. Half of λ_tr comes from phonons under 29.4 meV. The lifetime, by Drude's formula, is 8.68 fs.", "In μΩ cm, the resistivity is 1207 λ_tr over the square of the plasma energy in eV, times 0.83 for how fully 300 K excites the phonons, and times 0.97 for the rest: the current favours the states that scatter least, and the bands change within kT of the Fermi level. With only the temperature and the phonons' excitation changed, as in Ziman's formula, it rises by 0.438% per K at 300 K, and falls to 2 μΩ cm at 77 K, where that formula errs high. Half of the resistivity at 77 K comes from phonons under 26.4 meV.", "The mean free path, weighted by the current, is 3.31 nm. A square wire 8 nm wide along c, the best of three directions at right angles, would have 29.5 μΩ cm, if its walls scatter every electron diffusely. Wires in other directions may differ: in our two tests on cubic metals, they gave up to 7% more in NiAl, and about twice as much in ReO₃.", "By Drude's formula, the resistivity is scaled from the plasma energy on the Fermi surface's mesh to the converged one. The mean free path isn't scaled, and its change with the mesh isn't given. With an eighth of the points on the mesh for the Fermi surface, the resistivity comes out 3% lower, and changes by up to 7% along single directions, and the wire's differs by 4%. That is usually mostly the coarser mesh's own error, and no error bar. The full mesh's density of states is within 3% of the converged one. The phonons' own mesh wasn't refined. At q = (0, 1, 0), q = (0, 1, 0.5), q = (0.5, 0.5, 0) and q = (0.5, 0.5, 0.5) in the reciprocal axes of the cell that is given, where a distortion would double the primitive cell, the phonons are merely interpolated, so an instability there could be missed.", "The remaining notes are on the crystal's structure and ground state.", "In its magnetic order, a distortion strains the crystal by up to 0.2% and shifts atoms by up to 0.01 Å, which is averaged out in the structure that is given."]}, "run_times": {"this_property": ["r²SCAN single point, 2 runs (10 atoms): 8 s (120 k-points) and 18 s (1,512 k-points) on 4 vCPUs (AMD EPYC).", "r²SCAN relaxation (10 atoms, 528 k-points, 7 steps): 8 s on 16 vCPUs (AMD EPYC).", "r²SCAN DFPT electron–phonon coupling with its ground state, Boltzmann resistivity and Eliashberg equations (10 atoms, 540 k-points, 20-point q-mesh, 10,240-point fine k- and q-mesh): 2.3 h on 60 vCPUs (Intel Xeon).", "Together these used 135 vCPU-hours."]}}